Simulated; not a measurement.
{"formula": "C10H8Cl4N2Re", "space_group": "Pc", "property": "Bader charges", "method": {"name": "r²SCAN+rVV10, with Bader's analysis of the density", "program": "our DFT code", "known_error": "In our tests on over 100 crystals, our DFT code's and VASP's mean charges of an element differed by 0.01 e in the median, and by about 0.3 e at most, in perchlorates, where our DFT code's match a calculation with all the electrons."}, "notes": ["Sites are numbered by element in the order of the structure's list, and are given only where an element's atoms differ by 0.05 e or more.", "A Bader charge is not an oxidation state: in a salt it's usually smaller, and in an alloy it also counts how the atoms share the space.", "Our own script averages the atoms' charges, and gives any maximum of the density on a bond between two like atoms of a non-metal or metalloid to those atoms.", "The values leave out spin–orbit coupling.", "The remaining notes are on the crystal's structure and ground state.", "Without a U, the gap in r²SCAN+rVV10 of a compound with moments on an open d shell can be several times too narrow.", "With spin–orbit coupling a gap in r²SCAN+rVV10 is usually too narrow, so it needn't be nearer the real one than the gap without.", "The magnetic orders were compared without spin–orbit coupling, which is strong on Re, and can change which is lowest.", "r²SCAN+rVV10 can choose the wrong magnetic order, or give one to a crystal that really has none."], "caution": "The crystal's structure or ground state is in some doubt; see the notes after the results.", "structure": {"cell": {"a": 8.159, "b": 6.658, "c": 12.797, "beta": 113.38}, "sites": [["N", "2a", 0, 0.0367, 0], ["N", "2a", 0.0024, 0.3759, 0.8945], ["H", "2a", 0.1502, 0.3995, 0.3618], ["H", "2a", 0.1435, 0.1916, 0.606], ["H", "2a", 0.5543, 0.3501, 0.7995], ["H", "2a", 0.5522, 0.0808, 0.8759], ["H", "2a", 0.5719, 0.2334, 0.4811], ["H", "2a", 0.581, 0.3279, 0.2126], ["H", "2a", 0.8757, 0.3751, 0.5999], ["H", "2a", 0.886, 0.2014, 0.2411], ["Re", "2a", 0.2222, 0.2021, 1.0012], ["C", "2a", 0.0107, 0.1357, 0.5569], ["C", "2a", 0.0165, 0.4502, 0.3454], ["C", "2a", 0.6815, 0.0188, 0.9276], ["C", "2a", 0.6845, 0.4072, 0.8115], ["C", "2a", 0.6928, 0.1584, 0.4869], ["C", "2a", 0.6994, 0.4123, 0.2621], ["C", "2a", 0.8382, 0.3032, 0.8778], ["C", "2a", 0.8368, 0.1148, 0.9356], ["C", "2a", 0.8598, 0.2364, 0.5526], ["C", "2a", 0.8675, 0.3412, 0.2782], ["Cl", "2a", 0.2032, 0.0224, 0.8397], ["Cl", "2a", 0.2155, 0.389, 0.1549], ["Cl", "2a", 0.4328, 0.02, 0.6228], ["Cl", "2a", 0.4367, 0.4139, 0.9826]], "relaxed_in": "r²SCAN+rVV10", "starting_structure": "a measured one from the Crystallography Open Database"}, "values": {"mean_charges_e": {"N": -1.33, "H": 0.12, "Re": 1.92, "C": 0.2, "Cl": -0.56}, "charges_of_unlike_sites_e": {"H1": 0.15, "H2": 0.15, "H3": 0.12, "H4": 0.12, "H5": 0.13, "H6": 0.13, "H7": 0.1, "H8": 0.1, "C1": 0.5, "C2": 0.49, "C3": 0.02, "C4": 0.01, "C5": 0.0, "C6": 0.0, "C7": 0.48, "C8": 0.48, "C9": 0.0, "C10": 0.0}, "mean_basin_volumes_Å3": {"N": 12.0, "H": 5.8, "Re": 12.9, "C": 10.7, "Cl": 31.4}}, "ground_state": {"method": "r²SCAN+rVV10", "program": "our DFT code", "energy_above_hull_meV_per_atom": 215, "magnetic_order": "antiferromagnetic"}, "notes_on_the_results": {"notes": ["The remaining notes are on the crystal's structure and ground state.", "The ground state's band edges weren't searched for again with spin–orbit coupling, so its gap with that may be too wide."]}, "run_times": {"this_property": ["Our DFT code, r²SCAN+rVV10 single point with Bader charges (100 atoms, 36 k-points, spin-polarised): 8.4 min on 16 vCPUs (Intel Xeon)."]}}